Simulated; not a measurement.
{"subject": "Segregation of H as an interstitial to the coincidence interface of tetragonal MoSi2(110) with O-terminated α-quartz SiO2(0001)", "series": ["Guests as interstitials at the coincidence interface of tetragonal MoSi2(110) with O-terminated α-quartz SiO2(0001), in which the guest changes", "H as an interstitial at the interfaces of MoSi2 (C11b), in which the other material or the faces that meet changes"], "method": "Plane-wave PAW r²SCAN, at a cutoff of 540 eV, with no spin–orbit coupling, zero-point energy or entropy. The periodic cell has 260 sites and one guest for every 1.59 nm² of the interface, 13.6 Å from its images. Its size is fixed, and its second interface, whose atoms are held, is 11.6 Å away across the MoSi2. The learned potential PET-MAD proposed forms at the interface from 66 starts. r²SCAN relaxed 6 of those forms, mostly the likeliest to be lowest. The perfect crystal, in a cell of 81 sites, was searched likewise. Throughout, the perfect crystal included, the guest is an added atom. It may prefer another sort of site, which isn't compared here. A guest beside a vacancy wasn't tried, and a large one may lie lower there. Nor was it tried on the sites of the SiO2 or inside that, where it may lie lower. Relaxations ran to 0.015 eV/Å, looser than the program's default, on 2 k-points with a Gaussian smearing of 0.25 eV. Each energy is a single point on 16 k-points, at a smearing of 0.15 eV, with a search for lower electronic states, extrapolated to no smearing. In those the program solves a few k-points and interpolates to the rest, which isn't its default, and the search's trials take a coarser mesh. The other cells' meshes are about as dense. The other methods are such single points on r²SCAN's lowest structures, scaled to their own volume of MoSi2: PBEsol (510 eV, lengths × 0.9978) and RPBE (510 eV, lengths × 1.0101). Neighbours are an element's atoms up to 1.25 times as far as its nearest. A segregation energy is a form's energy less that of the guest's lowest form in the perfect crystal, so a negative one means that the interface binds it. The perfect crystal's lowest form was also relaxed in r²SCAN in a cell of 432 sites. That changes its lowest energy by -0.05 eV in r²SCAN, -0.05 eV in PBEsol and -0.05 eV in RPBE, and the segregation energies count from there. Whether the guest would dissolve or precipitate isn't tested.", "known_errors": "In our tests on 6 cases at interfaces, twice the area moved the lowest segregation energy by 0.04 eV on average (8% of the mean size, and at most 0.11 eV), and the change in the work of separation by 0.07 eV on average (8% of the mean size, and at most 0.18 eV). Harder searches on other potentials found a form over 0.05 eV lower, in the bulk or at the interface, in none of 20 random cases, and on the faces in 4 of 20. None of those tests had a compound wire or SiO2. An added guest in a conducting compound has many forms. In MoSi2 and WSi2 a defect's energy can converge slowly with the cell's size. So a weak binding's sign may differ at a lower coverage. ", "lab_check": "Too few measurements could be compared to pass or fail our segregation energies at interfaces. Against the only one, a loosely measured enthalpy at Al's interface with Al₂O₃, r²SCAN bound the guest too weakly, by 57% of the measured size.", "clean_interface": {"method": "r²SCAN", "surface_cells_of_wire_and_partner": [9, 7], "angle_between_their_shortest_lattice_vectors_deg": 19.0, "wire_strain_percent": 0, "partner_principal_strains_percent": [4.4, 4.0], "wire_thickness_A": 11.6, "partner_thickness_A": 11.3, "wire_atoms_in_a_full_layer": 27, "wire_atoms_added_at_the_interface": 6, "wires_outer_layers": [{"atoms": 6, "spacing_from_the_partners_first_layer_A": 0.84}, {"atoms": 27, "spacing_from_the_partners_first_layer_A": 2.99}], "pairs_across_the_interface": {"Mo-O": {"shortest_A": 1.95, "within_2.64_A": {"pairs_per_nm2": 2.5, "mean_A": 2.26}}, "Mo-Si": {"shortest_A": 3.43}, "Si-O": {"shortest_A": 1.62, "within_2.12_A": {"pairs_per_nm2": 7.5, "mean_A": 1.64}}, "Si-Si": {"shortest_A": 2.95}}, "work_of_separation_J_m2": 5.44, "parted_face": "The faces keep the interface's own arrangement or number of atoms, so they aren't both perfect.", "work_of_adhesion_against_a_perfect_face_J_m2": 4.83, "work_of_parting_one_layer_within_the_wire_J_m2": 3.98, "bonds_that_the_partners_bare_face_formed_A": {"O-O": [1.45, 1.6, 1.61, 1.61, 1.61, 1.62]}, "partner": "Every layer of it has distorted, by 0.36 to 0.96 Å.", "found_by": "learned potentials' searches over translations and the number of the wire's formula units, with the lowest forms relaxed in r²SCAN. The orientation and termination were chosen, and the interface was kept sharp.", "antisites": "The clean interface already has Mo on a site of the crystal's Si (1.3 Å from the plane). Sites here are named by their atoms in the clean cell. So a guest or vacancy in such an atom's place is really on the other sublattice, and its binding includes that antisite's removal, while the other element in its place restores the crystal's order."}, "in_the_perfect_crystal": [{"form": "interstitial", "r²SCAN": {"nearest_site_of_the_clean_cell_A": 1.65, "guest_to_neighbours_A": {"Si": [1.8, 1.8], "Mo": [1.84, 1.84]}, "guest_Voronoi_volume_A3": 7.6, "largest_move_of_the_host_A": 0.15, "guest_Bader_charge_e": -0.62}}], "at_the_interface": [{"form": "interstitial, 0.1 Å from the plane", "such_places_per_nm2": 0.63, "r²SCAN": {"nearest_site_of_the_clean_cell_A": 1.87, "guest_to_neighbours_A": {"Mo": [1.85, 1.85], "O": [2.53, 2.94]}, "guest_Voronoi_volume_A3": 17.0, "largest_move_of_the_host_A": 0.23, "guest_Bader_charge_e": -0.38, "segregation_energy_eV": -1.89}}, {"form": "interstitial, on the plane", "such_places_per_nm2": 0.63, "r²SCAN": {"nearest_site_of_the_clean_cell_A": 1.28, "guest_to_neighbours_A": {"Si": [1.62], "Mo": [1.9]}, "guest_Voronoi_volume_A3": 15.9, "largest_move_of_the_host_A": 0.38, "guest_Bader_charge_e": -0.63, "segregation_energy_eV": -1.54}}, {"form": "interstitial, on the plane", "such_places_per_nm2": 0.63, "r²SCAN": {"nearest_site_of_the_clean_cell_A": 1.35, "guest_to_neighbours_A": {"Si": [1.7], "Mo": [1.83]}, "guest_Voronoi_volume_A3": 15.5, "largest_move_of_the_host_A": 0.4, "guest_Bader_charge_e": -0.58, "segregation_energy_eV": -1.53}}, {"form": "interstitial, 1.4 Å from the plane, towards the SiO2", "such_places_per_nm2": 0.63, "r²SCAN": {"nearest_site_of_the_clean_cell_A": 1.77, "guest_to_neighbours_A": {"Si": [1.46]}, "guest_Voronoi_volume_A3": 15.1, "largest_move_of_the_host_A": 0.3, "guest_Bader_charge_e": -0.69, "segregation_energy_eV": -1.52}}, {"form": "interstitial, on the plane", "such_places_per_nm2": 0.63, "r²SCAN": {"nearest_site_of_the_clean_cell_A": 1.87, "guest_to_neighbours_A": {"Mo": [1.79, 1.9], "O": [2.3]}, "guest_Voronoi_volume_A3": 17.9, "largest_move_of_the_host_A": 0.4, "guest_Bader_charge_e": -0.37, "segregation_energy_eV": -1.52}}, {"form": "interstitial, 0.2 Å from the plane", "such_places_per_nm2": 0.63, "r²SCAN": {"nearest_site_of_the_clean_cell_A": 1.77, "guest_to_neighbours_A": {"Mo": [1.75]}, "guest_Voronoi_volume_A3": 18.1, "largest_move_of_the_host_A": 0.3, "guest_Bader_charge_e": -0.34, "segregation_energy_eV": -1.34}}], "lowest_form": {"segregation_energy_eV": {"r²SCAN": -1.89, "PBEsol": -1.71, "RPBE": -1.68}, "agreement": "The methods agree on the sign. In r²SCAN, PBEsol and RPBE the interface binds the guest. They span 0.21 eV, or 11% of the largest."}, "cohesion": {"method": "The cell is parted between its two materials by 13 Å of vacuum, with a dipole correction, and relaxed. The change in the work of separation is the guest's energy on the faces less that in its lowest form at the interface (Rice and Wang's measure), so a positive one strengthens it and a negative one embrittles it. This is ideal brittle parting, with no plasticity, and it matters only as far as the guest gathers there. r²SCAN relaxed 3 of the potential's forms on the faces. The two materials stay joined at the cell's second interface.", "lab_check": "This sort missed its lab check, of the sign of a guest's effect on adhesion. With the guest in the lowest form that counted on either face, r²SCAN (in some cases r²SCAN+rVV10) had the right sign in 12 of 13 cases where it lowers a measured adhesion, and in 6 of 11 where it raises one (3 of 11 before we found values on oxides' faces unsound, and stopped counting them). With the guest kept on the wire's face those were 9 of 13 and 9 of 11. Most of the measurements are loose, and a bare face can be far more reactive than a real one.", "doubts": ["The bare oxygen-rich face is far more reactive than a real one, and the lowest way of pairing its oxygens wasn't searched for.", "Some of these results are doubtful; see the notes after them."], "with_the_guest_on_the_face_of_the_wire": {"form": "added, 0.3 Å beneath the outermost plane of the face of MoSi2, though open to the vacuum", "r²SCAN": {"guest_to_neighbours_A": {"Mo": [1.88, 1.89]}, "largest_move_of_the_host_A": 0.31, "guest_Bader_charge_e": -0.41, "change_in_work_function_eV": 0.03, "segregation_energy_eV": -1.9}, "change_in_work_of_separation_eV_per_guest": {"r²SCAN": -0.02, "PBEsol": -0.06, "RPBE": -0.09}, "at_this_coverage": {"r²SCAN": {"J_m2": 0.0, "percent_of_the_clean_work": 0.0}}, "agreement": "In PBEsol and RPBE it lowers the work of this parting, which may not be the easiest. In r²SCAN the value is within 0.05 eV of zero. They span 0.07 eV, or 78% of the largest."}, "with_the_guest_on_the_face_of_the_other_material": "No value is given. That parting may be the easier one.", "notes_on_the_results": {"doubts": ["The host's moves on the faces count from a stored cell, which moves by up to 0.2 Å with no guest.", "In r²SCAN, PBEsol and RPBE, on the faces, the cell without the guest is magnetic, and the guest can change its moments.", "The clean MoSi2 parts more easily within itself, so this isn't where the joint would break, and its own atoms may also gain by staying on the other face.", "So its faces are metastable, and the value of a guest that disturbs them is unsure by up to about 2.0 eV."]}}, "structure": {"about": "The lowest form at the interface, relaxed in r²SCAN, in Å, from the guest outwards. The interface is normal to z.", "cell": [[13.552, 0.0, 0.0], [6.744, 11.755, 0.0], [-0.234, 0.089, 22.927]], "atoms": "H 0.00 0.00 0.00; Mo -0.08 -1.61 -0.89; Mo -0.08 0.87 -1.64; O -0.56 -2.12 1.26; Si 2.18 -0.52 -1.60; Si -2.39 -0.37 -1.61; O 2.37 1.00 1.41; Si -2.17 -2.18 0.66; O 0.46 2.94 1.28; Si 1.35 1.97 2.23; O 0.35 1.07 3.13; Si 2.11 2.20 -1.63; Mo -0.09 3.46 -0.52; Si -2.25 2.21 -1.58; O -3.00 -1.17 1.62; Si 3.71 0.55 0.60; Si 0.34 -2.98 2.36; O 1.46 -2.00 3.00; Si -1.19 0.23 -3.81; Mo 2.22 -3.09 -1.57; O -2.28 0.62 3.37; Mo -2.35 -2.98 -1.61; Mo 1.05 -1.10 -3.83; Si 1.02 1.54 -3.84; Si -0.90 0.94 4.14; Si -3.54 -0.03 2.64; Si -1.17 -2.36 -3.77; Si -0.10 -4.31 -1.59; O 1.12 -4.19 1.64; O 4.38 -0.60 1.52; Mo 4.36 0.85 -1.67; Si 2.42 -4.10 0.61; O 2.35 2.82 3.21; O -4.38 1.16 1.93; Mo -1.22 2.85 -3.84; O -0.74 -3.54 3.40; Mo -4.65 0.92 -1.61; O -1.98 4.61 0.62; Si 3.29 0.21 -3.84; Si 4.51 -1.78 -1.57; Si -4.60 -1.67 -1.54; O -0.63 -0.29 5.17; Mo -3.47 -1.07 -3.83; Si 2.67 -2.12 4.09; Si -3.47 1.55 -3.85; Si 1.07 -3.69 -3.81; Mo 2.26 4.75 -1.52; Si -5.27 1.49 0.61; Mo -2.30 4.79 -1.53; O -1.13 2.33 4.92; Si 3.31 -2.41 -3.82; Si 1.03 4.14 -3.78; O 2.64 -0.80 5.00; Mo 3.29 2.84 -3.85; Si 4.44 3.39 -1.66; O 4.15 -2.24 3.46; O -4.59 -0.75 3.64; Si 5.24 -1.50 2.52; Si -4.66 3.51 -1.57; Si -2.08 -3.74 4.30; Si 3.59 4.89 0.55; Mo -0.08 0.87 -6.07; Si 3.76 2.77 4.01; O -3.42 -3.85 3.40; O -2.22 -2.44 5.25; Si -2.26 -5.58 -1.56; O 3.56 -4.94 1.41; Si -2.59 5.38 1.90; Si -0.06 -1.73 -6.08; Si 2.23 -5.71 -1.58; Si -3.46 -3.68 -3.86; O 5.02 2.53 3.01; Mo -1.21 -4.99 -3.84; Si -1.42 -1.33 6.14; Si 2.18 -0.45 -6.06; O 2.43 -3.46 4.92; Si -4.58 -4.34 -1.61; O -3.79 4.57 2.69; O 3.81 1.57 5.09; Si -2.35 -0.44 -6.10; Si -3.46 4.15 -3.81; O -5.18 -3.83 1.46; O -1.41 5.76 2.96; O 5.04 4.18 1.02; Si -1.22 5.42 -3.78; Si 3.26 0.32 5.96; Si 2.19 2.20 -6.10; Mo 5.57 -1.09 -3.85; Si -5.73 0.23 -3.81; Si -2.32 2.19 -6.11; Si -0.71 3.54 5.90; Si 5.55 1.52 -3.89; O 3.28 5.87 1.81; O -0.14 4.80 5.07; Si -4.42 -4.78 2.53; Si -0.09 3.49 -6.09; O 6.29 -0.51 3.25; Si -6.93 -0.44 -1.56; Mo 3.32 -5.02 -3.83; Mo 2.19 -3.05 -6.08; Si 6.03 3.33 2.01; Mo -2.33 -3.05 -6.06; Si 6.64 2.20 -1.67; O 2.03 0.82 6.88; Si -6.48 -3.23 0.67; Si -5.72 -2.39 -3.84; O -0.31 -2.11 7.03; O 6.94 2.24 1.21; Si 3.28 5.44 -3.79; O -2.52 -0.49 6.98; O 3.94 4.21 4.70; Si -6.05 -0.58 4.31; O -1.87 -5.10 5.13; Si -0.08 -4.35 -6.10; O 0.44 2.99 6.89; Mo 4.42 0.89 -6.10; Mo -6.82 -3.06 -1.65; Mo -4.60 0.88 -6.08; Si 2.05 -4.86 5.59; Si 4.45 -1.74 -6.11; Si -4.58 -1.73 -6.12; Si 5.57 4.15 -3.85; O -4.11 1.69 6.59; O -6.09 0.81 5.13; Mo 2.17 4.78 -6.12; O -2.03 4.04 6.70; Si 1.21 1.87 7.77; Mo -2.34 4.79 -6.10; O 0.88 -4.54 6.66; O -7.44 -2.68 1.85; O 4.48 -0.30 6.85; Si -5.47 2.13 5.80; Si 4.41 3.48 -6.12; O -6.29 -1.88 5.21; Mo 6.66 4.80 -1.70; Si -4.60 3.49 -6.09; Si -3.44 0.68 7.65; Si 1.03 1.41 -8.24; Mo 1.07 -1.09 -8.30; Si 0.33 -3.44 7.73; Mo -5.70 -5.01 -3.83; Si -1.23 0.22 -8.42; O -5.54 -5.53 3.39; Si 2.21 -5.65 -6.12; Si -2.33 -5.65 -6.09; O 0.12 0.99 8.60; Si -1.24 -2.40 -8.29; O 7.08 4.30 2.76; Si -4.60 -4.35 -6.13; Mo -1.20 2.81 -8.32; Si 4.21 5.35 5.81; O 3.40 -5.47 6.23; Si -6.74 -5.73 -1.56; Si 3.32 0.22 -8.42; Mo -3.45 -1.09 -8.31; O 2.78 5.77 6.44; O -2.46 1.55 8.63; Si -3.50 1.49 -8.30; Mo 7.82 2.83 -3.85; Si -6.85 -0.44 -6.09; Si 1.08 -3.70 -8.33; O 1.64 -3.01 8.60; Si 3.29 -2.41 -8.38; Si 6.70 2.18 -6.12; O 2.28 2.62 8.72; Si 5.12 -1.48 7.76; Si 1.01 4.24 -8.38; O -5.54 -3.82 6.68; Mo 3.32 2.82 -8.43; Si -2.68 5.38 7.34; Si -6.82 -3.23 5.91; O -0.79 -4.15 8.62; Si -7.97 -3.71 -3.86; Mo -6.85 -3.05 -6.09; O -4.64 0.02 8.49; Si -1.18 1.21 9.53; O -3.40 -4.12 8.16; Mo -1.19 -4.99 -8.30; Si -3.42 -3.67 -8.39; O -7.36 -4.34 4.86; O 5.26 4.79 6.89; Si -7.01 -5.71 4.06; O 4.02 -1.90 8.87; Si -3.46 4.14 -8.40; Si -4.61 -4.89 7.44; Mo 5.56 -1.07 -8.29; O 6.92 2.72 6.77; Si -1.23 5.44 -8.46; Si 5.55 1.50 -8.37; Si -5.71 0.20 -8.41; Si -9.07 -4.38 -1.62; Si 8.44 4.48 3.64; Mo 6.68 4.80 -6.08; O 8.52 3.22 4.68; Si 7.81 5.44 -3.83; Mo 3.33 -4.99 -8.37; Si 2.75 -2.51 9.64; O 4.96 2.87 8.62; Si -5.72 -2.36 -8.40; Si -2.26 -4.16 9.32; Si -0.10 -1.74 -10.35; O -3.81 4.99 8.41; Si 6.06 3.69 7.74; Si 3.66 2.57 9.56; Si 3.27 5.47 -8.41; O -0.49 4.43 9.59; Mo -0.10 0.76 -10.59; Si 1.52 2.56 -10.21; O -1.55 -0.02 10.54; Si -6.84 -5.65 -6.10; Si 5.56 4.17 -8.35; Si -2.49 2.20 -10.39; O 1.97 -1.45 10.66; O -8.06 -2.77 6.85; O -0.71 2.29 10.69; O -2.40 -2.90 10.30; Si -5.78 -0.66 9.40; O 8.25 5.85 4.49; Si 2.13 -0.42 -10.85; O -7.06 -1.00 8.47; O 3.88 1.17 10.33; Mo 2.14 -3.02 -10.57; Si -2.43 -0.40 -10.97; Mo -5.71 -4.98 -8.35; Mo -2.26 -3.00 -10.63; Si -0.03 -4.44 -10.46; Si 4.55 -1.68 -10.45; Mo -4.63 0.85 -10.54; Mo 4.46 0.81 -10.68; O -5.16 -1.91 10.22; O -5.57 -5.69 8.46; Mo 7.80 2.83 -8.30; O 3.25 -3.68 10.70; Si -9.12 -4.37 -6.13; O -2.43 -5.53 10.18; Mo -2.36 4.79 -10.57; Mo 2.12 4.86 -10.61; Si -0.51 3.95 11.18; O 3.46 3.69 10.75; O -4.60 3.49 10.38; O 1.51 -5.76 10.43; O 7.12 4.44 8.68; Si -4.57 -1.84 -11.03; Si 4.45 3.65 -10.64; Si -7.96 -3.69 -8.37; Si -4.56 -4.34 -10.53; Si -4.64 3.41 -10.87; O -6.31 0.35 10.57; Si 2.15 -5.76 -10.82; Si -2.26 -5.61 -11.06; Si 6.72 2.22 -10.47; Si 7.82 5.42 -8.38; O -8.22 -5.51 7.99; Si 6.69 -0.35 -10.84; Si -7.05 -5.80 9.07; Mo -6.87 -2.98 -10.50; Mo 6.69 4.78 -10.49; O -7.19 -4.81 10.35; Si 8.52 4.74 9.43; Si -6.85 -5.50 -10.94; Si -9.09 -4.34 -10.79"}, "run_times": ["relaxations with the learned potential PET-MAD, which propose the guest's sites, 4 runs (81 to 260 atoms): 61 to 2,510 s each on 16 vCPUs (AMD EPYC, Intel Xeon).", "r²SCAN relaxation, 6 runs (81 to 82 atoms): 50 to 242 s each on 8 vCPUs (AMD EPYC, Intel Xeon).", "r²SCAN single point, with a search for lower electronic states, in the DFT code, 4 runs (81 to 82 atoms): 267 to 420 s each on 8 vCPUs (AMD EPYC).", "PBEsol stresses of the perfect crystal, for its lattice, in the DFT code (3 atoms): 20 s on 16 vCPUs (AMD EPYC).", "PBEsol single point, with a search for lower electronic states, in the DFT code, 4 runs (81 to 82 atoms): 133 to 262 s each on 8 vCPUs (AMD EPYC, Intel Xeon).", "RPBE stresses of the perfect crystal, for its lattice, in the DFT code (3 atoms): 19 s on 16 vCPUs (AMD EPYC).", "RPBE single point, with a search for lower electronic states, in the DFT code, 4 runs (81 to 82 atoms): 173 to 247 s each on 8 vCPUs (AMD EPYC, Intel Xeon).", "r²SCAN relaxation, 8 runs (260 to 261 atoms): 287 to 1,126 s each on 16 vCPUs (AMD EPYC, Intel Xeon).", "r²SCAN single point, with a search for lower electronic states, in the DFT code, 7 runs (260 to 261 atoms): 907 to 3,473 s each on 32 vCPUs (AMD EPYC, Intel Xeon).", "PBEsol single point, with a search for lower electronic states, in the DFT code, 2 runs (260 to 261 atoms): 448 to 586 s each on 32 vCPUs (AMD EPYC).", "RPBE single point, with a search for lower electronic states, in the DFT code, 2 runs (260 to 261 atoms): 518 to 913 s each on 32 vCPUs (Intel Xeon).", "r²SCAN relaxation, in which at least one calculation stopped for want of memory: 2,984 s on 16 vCPUs (Intel Xeon).", "r²SCAN relaxation, 6 runs (260 to 433 atoms): 17 to 104 s each on one H100.", "r²SCAN single point, with a search for lower electronic states, in the DFT code, 5 runs (260 to 433 atoms): 56 to 334 s each on one H100.", "PBEsol single point, with a search for lower electronic states, in the DFT code, 5 runs (260 to 433 atoms): 26 to 107 s each on one H100.", "RPBE single point, with a search for lower electronic states, in the DFT code, 5 runs (260 to 433 atoms): 25 to 124 s each on one H100.", "rev-vdW-DF2 stresses of the perfect crystal, for its lattice, in the DFT code (3 atoms): 36 s on 16 vCPUs (Intel Xeon).", "rev-vdW-DF2 single point, with a search for lower electronic states, in the DFT code, 2 runs (81 to 82 atoms): 142 to 155 s each on 8 vCPUs (AMD EPYC).", "rev-vdW-DF2 single point, with a search for lower electronic states, in the DFT code, 2 runs (432 to 433 atoms): 31 to 55 s each on one H100."]}